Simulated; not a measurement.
{"formula": "Ra2Cu3O4Cl2", "space_group": "I4/mmm", "property": "relaxed structure and formation energy", "method": {"name": "r²SCAN+U (U = 3 eV on Cu)", "program": "dft", "known_error": "On oxides, oxysalts and halides of mono- and divalent Cu in our tests, each left out of the fit of its elements' energies, it missed measured formation enthalpies by 0.02 eV per atom on average."}, "notes": ["A learned potential took the relaxation's first steps, and DFT finished it. No distortion of lower symmetry was looked for, except any that an order of spins or orbitals brings, so the crystal may be unstable against one.", "The values with spin–orbit coupling rest on a further run, with no atom moved and the spins started along c. All the others leave it out.", "The hull is built from a list of measured and predicted phases of these elements, in the same method. Most of those were relaxed by a learned potential and then loosely by DFT, which in a few left the potential's cell as it was.", "The energies of the metals with a U, and of O₂, F₂ and Cl₂, each have a shift that is fitted to measured formation enthalpies.", "A label such as Cu1 counts that element's sites, in the structure's order.", "The formation energy is relative to bcc Ra, Cu's fitted energy, O₂'s fitted energy and Cl₂'s fitted energy.", "Our list of phases has no other structure of this formula, so none was compared.", "Nearly all the compounds of Ra from which the hull is built are copies of like elements' compounds, so a missing competing phase is likelier than usual.", "Radium has no stable isotope, so this crystal is radioactive.", "In our tests on ten oxides and oxychlorides of divalent Cu, the gap in r²SCAN with a U missed measured ones by 0.4 eV on average, and was from 1.0 too narrow to 0.4 too wide.", "r²SCAN+U can choose the wrong magnetic order, or give one to a crystal that really has none."], "caution": "Some of these results are doubtful; see the notes after them.", "values": {"formation_energy_eV_per_atom": -1.754, "energy_above_hull_meV_per_atom": 5, "band_gap_eV": 0.3, "gap_is_direct": false, "least_direct_gap_eV": 1.39, "density_g_per_cm3": 5.64, "volume_Å3_per_atom": 20.82, "magnetic_order": "ferrimagnetic", "kind_of_order_is_decided_in_this_method": false, "net_moment_μB_per_formula_unit": 1.0, "formation_energy_with_spin_orbit_eV_per_atom": -1.753, "band_gap_with_spin_orbit_eV": 0.3, "dimensions_of_bonding": 3, "is_polar": false, "nearest_neighbours_Å": {"Cu–O": 1.93, "Ra–O": 2.85, "Ra–Cl": 3.25}, "neighbours": {"Ra": "4 O at 2.85 Å and 4 Cl at 3.25 Å", "Cu1": "4 O at 1.93 Å [CuO₄ square]", "Cu2": "4 O at 1.96 Å [CuO₄ square]", "O": "3 Cu (1 at 1.93 and 2 at 1.96 Å) and 2 Ra at 2.85 Å", "Cl": "4 Ra at 3.25 Å"}, "shortest_distances_of_other_pairs_Å": {"Cu–Cu": 2.77, "Ra–Cu": 3.44}, "lowest_mixture_of_other_formulas": [{"formula": "CuO", "space_group": "C2/c", "share_of_atoms": 0.4, "formation_energy_eV_per_atom": -0.813, "structure_is_from": "the Materials Project"}, {"formula": "Ra3Cu2O4Cl2", "space_group": "Pmma", "share_of_atoms": 0.4, "formation_energy_eV_per_atom": -2.138, "structure_is_by_analogy": true}, {"formula": "Ra4OCl6", "space_group": "P6_3mc", "share_of_atoms": 0.2, "formation_energy_eV_per_atom": -2.889, "structure_is_by_analogy": true}], "energy_above_that_mixture_meV_per_atom": 5}, "structure": {"cell": {"a": 5.533, "c": 14.962}, "sites": [["Ra", "4e", 0, 0, 0.3634], ["Cu", "2a", 0, 0, 0], ["Cu", "4c", 0, 0.5, 0], ["O", "8h", 0.2467, 0.2467, 0], ["Cl", "4d", 0, 0.5, 0.25]], "relaxed_in": "r²SCAN+U (U = 3 eV on Cu)", "before_relaxation": {"source": "a guess, made by putting other elements into another crystal's structure, with its cell estimated from like compounds, by learned potentials and a fit to DFT's volumes", "space_group": "I4/mmm", "cell": {"a": 5.566, "c": 14.575}, "sites": [["Ra", "4e", 0, 0, 0.363], ["Cu", "2a", 0, 0, 0], ["Cu", "4c", 0, 0.5, 0], ["O", "8h", 0.2448, 0.2448, 0], ["Cl", "4d", 0, 0.5, 0.25]]}}, "notes_on_the_results": {"notes": ["Through its 4 O and 4 Cl, Ra shares a face with 1 Ra, edges with 4 Ra and 4 Cu, and corners with 4 Ra and 4 Cu. Through its 4 O, Cu1 shares edges with 4 Cu, and corners with 8 Ra. Through its 4 O, Cu2 shares edges with 4 Ra and 2 Cu, and corners with 4 Cu (Cu–O–Cu 179°).", "The relaxed crystal is itself among the listed phases, one built by analogy with a form of Ba₂Cu₃O₄Cl₂.", "The magnetic order is undecided, since most of the net moment is that of Cu spins, alone or in chains or layers, on which the other spins' couplings largely cancel, and no order was obtained that differs only in that these alternate.", "Occupations of the d shells' natural orbitals, out of 1 for each spin, with U = 3 eV on Cu: Cu1, majority 1.00 × 3, 0.99, 0.98 and minority 1.00 × 3, 0.97, 0.37; Cu2, majority 1.00 × 3, 0.98, 0.97 and minority 1.00 × 3, 0.97, 0.42.", "The electrons with a U may settle in several states, and this is the lowest that a search found in this cell.", "The band gap is indirect, from the zone-boundary point k = (0, 0, 1) to the zone-boundary point k = (0.5, 0.5, 0.5). Both edges of the gap belong to the majority spin. The least direct gap within one spin lies at the zone-boundary point k = (0.5, 0.5, 0.5). Here k is in the reciprocal axes of the conventional cell."]}, "run_times": {"relaxation_and_ground_state": ["The learned potential PET-MAD, first guess at the structure, which DFT may not use (11 atoms): 10 s on 4 vCPUs (AMD EPYC).", "r²SCAN+U single point, 11 runs: from 27 s (11 atoms, 100 k-points, light settings) to 3.0 min (22 atoms, 50 k-points, spin-polarised, light settings) on 4 vCPUs (Intel Xeon), summing to 13 min.", "r²SCAN+U single point, 5 runs (spin-polarised): from 25 s (11 atoms, 200 k-points) to 3.0 min (11 atoms, 392 k-points) on 16 vCPUs (Intel Xeon), summing to 6.2 min.", "r²SCAN+U search for the lowest filling of the orbitals, 2 runs (11 atoms, 16 k-points, spin-polarised, light settings): 26 s to 2.9 min each on 4 vCPUs (Intel Xeon).", "r²SCAN+U relaxation, 2 runs (11 atoms, spin-polarised): 70 s (200 k-points, 6 steps) and 4.5 min (392 k-points, 5 steps) on 16 vCPUs.", "r²SCAN+U single point with band energies, 2 runs (11 atoms, 200 k-points, spin-polarised): 21 s (bands at 100 k-points) and 29 s (bands at 40 k-points) on 16 vCPUs.", "r²SCAN+U single point with band energies (11 atoms, 75 k-points, bands at 12 k-points, spin-polarised): 91 s on 4 vCPUs (Intel Xeon).", "r²SCAN+U+SOC single point with band energies (11 atoms, 75 k-points, bands at 12 k-points): 3.0 min on 16 vCPUs (Intel Xeon).", "Together these used 5.4 vCPU-hours."]}}